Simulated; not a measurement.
{"material": "BaCd11", "space_group": "I4_1/amd (141)", "method": "Plane-wave PAW DFT in our DFT code, on a perfect, fully ordered crystal, which may really be disordered, or stable only at another pressure or temperature. The main method, r²SCAN, relaxed it at 0 K within its space group, and searched its primitive cell for a lower electronic or magnetic state. Its Fermi surface is in r²SCAN, PBEsol, LAK (the meta-GGA of Lebeda, Aschebrock and Kümmel), HSE06 and r²SCAN with spin–orbit coupling, all from that structure and any moments, with no further search. Spin–orbit coupling is left out unless it's named. The interpolated bands were cut into sheets at a row of energies, for a thermal mean at 295 K, and Chambers's formula was summed over the electrons' semiclassical orbits on them, without magnetic breakdown. Except in any section on phonons, the scattering isn't calculated. Every state is assumed to have either the same mean free path λ or the same relaxation time, whose size then cancels from the weak-field Hall coefficient. In r²SCAN, PBEsol, LAK, HSE06 and r²SCAN with spin–orbit coupling the sheets are the program's coarser ones, since the run with the usual ones failed. The Hall tensors for assumed scattering in r²SCAN, PBEsol, LAK, HSE06 and r²SCAN with spin–orbit coupling, at 295 K, and any bands' parts of them, come instead from further runs, in which our own code summed the weak-field limit of Chambers's formula over the sheets' triangles, with no orbits. Those sheets were cut at the usual accuracy, though in PBEsol, LAK, HSE06 and r²SCAN with spin–orbit coupling without the program's optional refinement.", "definitions": "The Hall tensor R is that of E = (R B) × J, and is negative for electrons. Its mean is a third of its trace. The Hall density is 1/|eR|, from that mean, and counts the carriers only for a single round pocket. ρλ is the resistivity times an equal path, and its mean is that of the mean conductivity. The Hall mobility is the size of the mean R over the mean resistivity, so in an anisotropic metal it mixes directions. It's left out where the anisotropy is extreme, or puts it above the mobility for every choice of axes. The ballistic conductance is per area of the named plane. x lies along a, y in the plane of a and b, and z at right angles to both.", "tests": "Our tests, as shares of a Hall tensor's largest component (or of 0.5e-10 m³/C, if that is more), for assumed scattering: in the main method, finer meshes and sheets moved about 4,000 metals' tensors at 0 K by a median 0.3%, about one in 100 by over 10%, and the worst by 56%. Our own sum over the triangles stands in for the orbits where the usual sheets failed, where ρλ differs over tenfold between directions, or where the tensors at 0 and 295 K lie very far apart. In PBEsol, VASP with BoltzTraP2 repeated 131 cells of up to 8 atoms within a median 2.5% for equal paths and 5% for equal times, though a tenth were over about 20% off, and the worst 73%. The finer settings moved the mean transverse magnetoresistance at 100 T nm by a median 0.3% of itself and up to 20%, where it's over 0.001%. HSE06's k-mesh is twice as coarse as the others', and neither it nor the phonons' meshes were tested.", "lab_check": "Our Hall coefficients missed their lab check, which was fixed beforehand for equal paths. In 15 nonmagnetic compounds at room temperature, two of them silicides and none an aluminide, the main method's differed from the measured ones by a median 59%, with one sign wrong, and 5 of 14 elements' signs were wrong too. For equal times the compounds' differed by 57%, with no sign wrong. With the phonons' own scattering they differed by 39%, with no sign wrong, in the 14 that gave a value. Most of the measurements are of films or were read off figures, and three doubtful ones were left out. Other studies of three of our worst misses, which we looked for only afterwards, differ from those used by up to tenfold and lie nearer to ours, so these figures may overstate our errors up to twofold.", "series": ["The Ba–Cd system: Hall coefficients"], "doubts": ["Some of these results are doubtful; see the notes after them."], "with_the_phonons'_scattering": "Its phonons weren't calculated, so its stability is unchecked too.", "Hall_coefficient_at_295_K_for_assumed_scattering_1e-10_m3_C": {"r²SCAN": {"equal_mean_free_paths": {"field along a": 2.82, "field along c": -4.96, "mean": 0.222}, "equal_relaxation_times": {"field along a": -1.89, "field along c": -3.98, "mean": -2.59}}, "PBEsol": {"equal_mean_free_paths": {"field along a": 2.53, "field along c": -5.33, "mean": -0.093}, "equal_relaxation_times": {"field along a": -1.31, "field along c": -4.34, "mean": -2.32}}, "LAK": {"equal_mean_free_paths": {"field along a": 2.84, "field along c": -4.41, "mean": 0.427}, "equal_relaxation_times": {"field along a": -2.27, "field along c": -3.79, "mean": -2.78}}, "HSE06": {"equal_mean_free_paths": {"field along a": 3.19, "field along c": -4.35, "mean": 0.676}, "equal_relaxation_times": {"field along a": -2.19, "field along c": -3.6, "mean": -2.66}}, "r²SCAN with spin–orbit coupling": {"equal_mean_free_paths": {"field along a": 2.66, "field along c": -4.64, "mean": 0.224}, "equal_relaxation_times": {"field along a": -2.3, "field along c": -3.85, "mean": -2.82}}}, "its_mean_for_equal_paths": {"sign": "The methods disagree on its sign.", "range_across_methods_1e-10_m3_C": 0.769, "as_percent_of_their_mean_size": 230.0, "equal_times_give_the_opposite_sign_in": ["r²SCAN", "LAK", "HSE06", "r²SCAN with spin–orbit coupling"]}, "by_band_in_r²SCAN_for_equal_paths": {"about": "The bands near the Fermi level, upwards in energy, but for those with next to no part. Two that a screw axis sticks together on a face of the zone count as one.", "bands": [{"percent_of_the_conductivity": 1.6, "part_of_the_mean_Hall_coefficient_1e-10_m3_C": 0.905}, {"percent_of_the_conductivity": 7.2, "part_of_the_mean_Hall_coefficient_1e-10_m3_C": 5.93}, {"percent_of_the_conductivity": 45.7, "part_of_the_mean_Hall_coefficient_1e-10_m3_C": 1.24}, {"percent_of_the_conductivity": 34.5, "part_of_the_mean_Hall_coefficient_1e-10_m3_C": -5.4}, {"percent_of_the_conductivity": 11.0, "part_of_the_mean_Hall_coefficient_1e-10_m3_C": -2.45}]}, "magnetoresistance": {"about": "The rise of the resistivity in a field, in % and to no finer than 0.001, for equal paths. It depends only on the field times the path. A mean is over fields and currents along x, y and z. These values have no lab check.", "transverse_mean": {"r²SCAN": {"100 T nm": 4.8, "1000 T nm": 75.0}, "PBEsol": {"100 T nm": 5.3, "1000 T nm": 79.0}, "LAK": {"100 T nm": 4.2, "1000 T nm": 71.0}, "HSE06": {"100 T nm": 4.4, "1000 T nm": 73.0}, "r²SCAN with spin–orbit coupling": {"100 T nm": 4.5, "1000 T nm": 74.0}}, "longitudinal_mean": {"r²SCAN": {"100 T nm": 2.5, "1000 T nm": 25.0}, "PBEsol": {"100 T nm": 2.7, "1000 T nm": 26.0}, "LAK": {"100 T nm": 2.2, "1000 T nm": 24.0}, "HSE06": {"100 T nm": 2.3, "1000 T nm": 24.0}, "r²SCAN with spin–orbit coupling": {"100 T nm": 2.4, "1000 T nm": 24.0}}, "in_r²SCAN_at_100_T_nm": {"field along x": {"current along x": 2.4, "current along y": 4.1, "current along z": 6.5}, "field along y": {"current along x": 4.1, "current along y": 2.4, "current along z": 6.5}, "field along z": {"current along x": 3.7, "current along y": 3.7, "current along z": 2.8}}}, "Fermi_surface": {"r²SCAN": {"rho_lambda_1e-16_ohm_m2": {"along a": 28.1, "along c": 34.6, "mean": 30.0}, "mean_speed_1e5_m_s": 8.46, "ballistic_conductance_1e15_S_m2": {"(001)": 0.217, "(100)": 0.259, "(110)": 0.252, "(101)": 0.239, "(111)": 0.248}}, "PBEsol": {"rho_lambda_1e-16_ohm_m2": {"along a": 27.6, "along c": 34.0, "mean": 29.4}, "mean_speed_1e5_m_s": 8.08, "ballistic_conductance_1e15_S_m2": {"(001)": 0.221, "(100)": 0.264, "(110)": 0.258, "(101)": 0.243, "(111)": 0.253}}, "LAK": {"rho_lambda_1e-16_ohm_m2": {"along a": 29.0, "along c": 35.1, "mean": 30.8}, "mean_speed_1e5_m_s": 8.5, "ballistic_conductance_1e15_S_m2": {"(001)": 0.213, "(100)": 0.252, "(110)": 0.244, "(101)": 0.233, "(111)": 0.241}}, "HSE06": {"rho_lambda_1e-16_ohm_m2": {"along a": 28.7, "along c": 34.8, "mean": 30.5}, "mean_speed_1e5_m_s": 9.1, "ballistic_conductance_1e15_S_m2": {"(001)": 0.215, "(100)": 0.254, "(110)": 0.247, "(101)": 0.236, "(111)": 0.244}}, "r²SCAN with spin–orbit coupling": {"rho_lambda_1e-16_ohm_m2": {"along a": 28.3, "along c": 35.0, "mean": 30.3}, "mean_speed_1e5_m_s": 8.38, "ballistic_conductance_1e15_S_m2": {"(001)": 0.215, "(100)": 0.257, "(110)": 0.251, "(101)": 0.236, "(111)": 0.246}}}, "at_0_K": {"Hall_coefficient_1e-10_m3_C": {"r²SCAN": {"equal_mean_free_paths": {"field along a": 3.68, "field along c": -5.15, "mean": 0.734}, "equal_relaxation_times": {"field along a": -1.58, "field along c": -4.39, "mean": -2.52}}}, "largest_change_of_a_component_with_finer_meshes_and_sheets_in_r²SCAN": {"equal_mean_free_paths": {"1e-10_m3_C": 0.057, "percent_of_the_largest_component": 1.1}, "equal_relaxation_times": {"1e-10_m3_C": 0.008, "percent_of_the_largest_component": 0.2}}}, "copper_calculated_likewise": {"Hall_coefficient_at_295_K_1e-10_m3_C": {"with_the_phonons'_scattering": {"r²SCAN": -0.399, "PBEsol": -0.389, "RPBE": -0.477}, "equal_mean_free_paths": {"r²SCAN": -0.357, "PBEsol": -0.358, "LAK": -0.35, "HSE06": -0.375}, "equal_relaxation_times": {"r²SCAN": -0.452, "PBEsol": -0.453, "LAK": -0.444, "HSE06": -0.472}}, "transverse_magnetoresistance_at_100_T_nm_percent": {"r²SCAN": 0.027, "PBEsol": 0.027, "LAK": 0.027, "HSE06": 0.028}}, "structure_in_r²SCAN": {"conventional_cell": {"lengths_A": [12.0501, 12.0501, 7.7722], "angles_deg": [90.0, 90.0, 90.0]}, "primitive_vectors_A": [[-6.025, 6.025, 3.8861], [6.025, -6.025, 3.8861], [6.025, 6.025, -3.8861]], "fractional_sites": [["Ba", 0.75, 0.25, 0.5], ["Ba", 0.0, 0.0, 0.0], ["Cd", 0.5, 0.5, 0.0], ["Cd", 0.25, 0.75, 0.5], ["Cd", 0.375, 0.625, 0.75], ["Cd", 0.875, 0.625, 0.25], ["Cd", 0.375, 0.125, 0.75], ["Cd", 0.375, 0.625, 0.25], ["Cd", 0.0971, 0.4231, 0.9166], ["Cd", 0.5065, 0.1805, 0.0834], ["Cd", 0.1731, 0.7565, 0.826], ["Cd", 0.9305, 0.3471, 0.174], ["Cd", 0.2435, 0.8269, 0.174], ["Cd", 0.6529, 0.0695, 0.826], ["Cd", 0.8195, 0.4935, 0.9166], ["Cd", 0.5769, 0.9029, 0.0834], ["Cd", 0.6529, 0.8269, 0.5834], ["Cd", 0.2435, 0.0695, 0.4166], ["Cd", 0.5769, 0.4935, 0.674], ["Cd", 0.8195, 0.9029, 0.326], ["Cd", 0.5065, 0.4231, 0.326], ["Cd", 0.0971, 0.1805, 0.674], ["Cd", 0.9305, 0.7565, 0.5834], ["Cd", 0.1731, 0.3471, 0.4166]]}, "notes_on_the_results": {"doubts": ["The mean Hall coefficient's sign depends on the scattering: r²SCAN's for equal paths is the opposite of that for equal times, and so may be wrong.", "In r²SCAN its bands' parts of the mean Hall coefficient for equal paths nearly cancel, so unequal scattering could change even its sign."]}, "run_times": ["r²SCAN relaxation of the crystal, with a search for lower electronic states, in our DFT code (24 atoms): 896 s on 32 vCPUs (Intel Xeon).", "r²SCAN Fermi sheets at 295 K, with their orbits in a magnetic field, in our DFT code, in which at least one calculation stopped for want of memory: 516 s on 16 vCPUs (AMD EPYC).", "r²SCAN Fermi sheets at 295 K, with their orbits in a magnetic field, in our DFT code (24 atoms): 360 s on 16 vCPUs (AMD EPYC 9755).", "r²SCAN Fermi sheets at 0 K, with their orbits in a magnetic field, in our DFT code, 2 runs (24 atoms): 254 to 341 s each on 16 vCPUs (AMD EPYC, Intel Xeon).", "PBEsol Fermi sheets at 295 K, with their orbits in a magnetic field, in our DFT code, in which at least one calculation stopped for want of memory: 985 s on 16 vCPUs (Intel Xeon).", "PBEsol Fermi sheets at 295 K, with their orbits in a magnetic field, in our DFT code (24 atoms): 141 s on 16 vCPUs (AMD EPYC).", "LAK Fermi sheets at 295 K, with their orbits in a magnetic field, in our DFT code, in which at least one calculation stopped for want of memory: 975 s on 16 vCPUs (Intel Xeon).", "LAK Fermi sheets at 295 K, with their orbits in a magnetic field, in our DFT code (24 atoms): 116 s on 16 vCPUs (AMD EPYC).", "HSE06 Fermi sheets at 295 K, with their orbits in a magnetic field, in our DFT code, in which at least one calculation stopped for want of memory: 686 s on 16 vCPUs (AMD EPYC).", "HSE06 Fermi sheets at 295 K, with their orbits in a magnetic field, in our DFT code (24 atoms): 237 s on 16 vCPUs (Intel Xeon).", "r²SCAN with spin–orbit coupling Fermi sheets at 295 K, with their orbits in a magnetic field, in our DFT code, in which at least one calculation stopped for want of memory: 2,353 s on 16 vCPUs (AMD EPYC 9755).", "r²SCAN with spin–orbit coupling Fermi sheets at 295 K, with their orbits in a magnetic field, in our DFT code (24 atoms): 583 s on 16 vCPUs (AMD EPYC 9755).", "r²SCAN Fermi sheets at 295 K, for the sum over their triangles, in our DFT code (24 atoms): 1,176 s on 16 vCPUs (AMD EPYC).", "PBEsol Fermi sheets at 295 K, for the sum over their triangles, in our DFT code (24 atoms): 137 s on 16 vCPUs (AMD EPYC).", "LAK Fermi sheets at 295 K, for the sum over their triangles, in our DFT code (24 atoms): 362 s on 16 vCPUs (Intel Xeon).", "HSE06 Fermi sheets at 295 K, for the sum over their triangles, in our DFT code (24 atoms): 403 s on 16 vCPUs (AMD EPYC).", "r²SCAN with spin–orbit coupling Fermi sheets at 295 K, for the sum over their triangles, in our DFT code, in which at least one calculation stopped for want of memory: 498 s on 16 vCPUs (AMD EPYC).", "r²SCAN with spin–orbit coupling Fermi sheets at 295 K, for the sum over their triangles, in our DFT code (24 atoms): 339 s on 32 vCPUs (AMD EPYC)."]}